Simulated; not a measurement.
{"material": "amorphous SiO₂/largely crystalline HfO₂ with an oxide layer of 75% Gd and 25% Th", "family": "dipole layers between amorphous silica and largely crystalline hafnia", "design": {"dopant": "Gd", "codopant": "Th", "share": 25}, "added_cations_1e14_per_cm2": {"Gd": 5.44, "Th": 1.81}, "method": "Learned potentials made this structure. NEP89 quenched the two films, and PET-MAD relaxed them, and then, with every mass set to 25 u, melted the middle of the stack at 5000 K, held it at 3200 K for 4.5 ps, cooled it to 1400 K in 9 ps and then to 100 K, and relaxed it. r²SCAN in VASP at 420 eV (PAW, Γ point, dipole correction) then relaxed it for up to 12 steps, towards 0.12 eV/Å. Atoms tagged 0 stayed where the potentials put them, and those tagged 2 moved as one body. A threshold shift is the vacuum step of a blank, which is the same stack with a layer of HfO₂, less this stack's. The learned potential is poor for open 4f shells, so it melted Y in place of Gd, and only the DFT relaxation tells the two apart. There Gd is trivalent, with its 4f electrons held in the core, so their levels are left out of the gap. Our DFT code has no PAW file of Eu, Gd or Yb with 4f in the core, so VASP calculated these cells. The undoped ones are our DFT code's.", "check_against_measurements": "This method missed its check: for six elements, differences between mean shifts were 0.32 V off, where 0.25 was allowed and predicting no change gives 0.44. That supports a large change's direction, and not its size. The other quantities are unchecked. Measured with Gd alone, in other stacks: about −0.35 V from a cap of unknown dose, though +0.11 V without the gate's silicon overlayer (Caraveo-Frescas et al., Applied Physics Letters, 2012). No measured shift was compared for Th.", "limits": "There is no silicon channel, gate metal or fixed charge, and the layer was put at the interface by hand. The potentials have no explicit long-range electrostatics. PET-MAD's energies favour large dipoles more than r²SCAN's do, so it probably exaggerates differences between layers. The slab's free faces can set its gap. The melt's height is fixed by an assumed volume for each oxide, which the added thickness mostly repeats.", "note": "This is one small glass. Its step scatters from glass to glass by 0.6 to 1.2 V, depending on the layer, so only the mean of many is a prediction. A state's shares are of its weight inside VASP's PAW spheres, and another division would give other shares.", "zero_of_the_shifts": "The blank only adds HfO₂ to HfO₂, which should shift nothing, yet its vacuum step lies 0.26 ± 0.05 V from that of the stack with no layer, for an unknown cause. So the zero of these shifts is unsure by about that much, and those from the blank were mostly more negative than the measured ones.", "threshold_shift_of_all_cells_V": {"mean": -0.355, "standard_error": 0.073, "cells": 128, "mean_from_the_stack_with_no_layer": -0.09}, "r2SCAN": {"vacuum_step_hafnia_less_silica_eV": 0.116, "slab_gap_eV": 3.483, "highest_filled_state_shares": {"O": 0.95, "Si": 0.0, "Hf": 0.05, "Gd": 0.0, "Th": 0.0}, "lowest_empty_state_shares": {"O": 0.25, "Si": 0.07, "Hf": 0.01, "Gd": 0.58, "Th": 0.1}, "threshold_shift_V": -1.974, "largest_force_left_eV_per_angstrom": 0.081, "dopants": {"Gd": {"effective_coordination_number": 5.23, "oxygen_bond_angstrom": 2.302, "share_of_its_oxygens_on_Si": 0.44, "share_of_its_oxygens_on_Hf": 0.63}, "Th": {"effective_coordination_number": 5.39, "oxygen_bond_angstrom": 2.317, "share_of_its_oxygens_on_Si": 0.91, "share_of_its_oxygens_on_Hf": 0.0}}, "Si_O_Si_bridges": 33, "oxygens_on_one_Si": 30, "O_O_bonds": 0}, "structure_from_the_learned_potentials": {"cell_angstrom": [10.5, 10.5, 30.0], "elements": "O O Si O Si O O O O O Si Si O O O O O O O Si O O Si O O O O O Si O O O O Si O Si O Si O O Si O O O Si O O O Si O Si Si Si Si Si O O O O O O O O O Si Si Si Si O Si O Si Hf O O O Hf Hf O O O O O O Hf Hf O O O O O O O O O O O O O O O Hf Hf O O Hf Hf O O Hf Hf O O O Hf O O Hf Hf Hf O Hf O O O O O Hf O O Hf Hf O Hf O O O O Hf Hf O O Hf Hf Gd O O O O Gd O Gd O Th Gd O O O O O Gd O Th Gd O", "tags": "000100110111100000111011001101010000010101100100101111111100111110000000112212212121222121111221222222112111122221221122112121122211211112121112111111111111111111111", "positions_angstrom": [[3.497, 2.172, 6.528], [4.709, 10.22, 8.855], [0.591, 2.062, 8.89], [7.654, 4.05, 14.475], [2.102, 1.363, 6.538], [1.678, 7.81, 5.43], [4.444, 5.079, 13.109], [9.32, 4.131, 12.382], [9.574, 1.588, 8.546], [8.801, 0.357, 10.698], [9.274, 7.202, 9.515], [8.346, 5.037, 13.381], [6.981, 5.679, 12.574], [1.025, 2.388, 5.873], [9.637, 4.157, 6.621], [4.038, 8.484, 6.082], [7.383, 0.137, 8.497], [5.687, 0.768, 6.688], [4.89, 6.812, 11.05], [5.449, 6.291, 12.517], [10.282, 8.932, 11.829], [10.448, 8.305, 9.163], [6.05, 3.4, 9.554], [7.832, 9.363, 12.624], [1.365, 6.654, 7.811], [8.922, 6.267, 8.242], [2.255, 9.618, 12.176], [2.456, 7.868, 10.033], [2.509, 8.99, 6.188], [9.302, 6.109, 14.143], [2.26, 10.498, 5.663], [4.219, 1.227, 12.202], [4.19, 7.248, 8.459], [8.236, 1.189, 9.365], [9.948, 6.637, 5.896], [6.011, 10.142, 7.83], [7.526, 5.428, 6.201], [3.727, 6.735, 9.915], [5.747, 3.474, 6.603], [6.566, 8.231, 19.939], [4.978, 2.168, 7.143], [9.792, 6.145, 10.57], [0.769, 2.226, 10.486], [4.911, 2.234, 8.786], [9.001, 5.64, 6.75], [8.537, 0.128, 15.005], [5.216, 6.1, 6.563], [1.629, 1.094, 8.087], [3.065, 4.344, 13.711], [0.963, 3.523, 8.25], [7.575, 0.039, 13.708], [8.802, 9.277, 11.336], [6.31, 9.462, 20.876], [5.109, 3.287, 17.071], [1.039, 1.702, 19.357], [3.008, 5.317, 9.969], [5.301, 7.56, 13.476], [2.003, 3.846, 12.601], [6.573, 4.87, 8.656], [2.074, 9.091, 7.741], [1.442, 6.815, 12.297], [4.164, 4.546, 16.537], [8.21, 8.224, 10.241], [5.925, 2.504, 15.896], [1.174, 8.428, 12.592], [6.244, 4.941, 7.049], [4.938, 7.596, 7.091], [1.471, 7.997, 8.736], [6.199, 8.6, 7.363], [1.042, 6.544, 6.212], [1.518, 5.007, 5.928], [0.704, 3.779, 6.648], [8.167, 0.851, 19.149], [2.257, 5.164, 14.838], [6.273, 6.533, 22.754], [9.773, 4.01, 22.565], [2.303, 8.971, 16.896], [8.023, 5.418, 23.047], [8.019, 9.297, 24.5], [6.197, 3.866, 18.189], [6.273, 4.009, 22.563], [7.951, 4.992, 20.921], [2.772, 6.532, 22.756], [1.466, 2.237, 15.399], [4.522, 5.419, 23.046], [1.021, 0.17, 23.032], [8.026, 6.858, 24.567], [4.406, 2.749, 20.221], [9.772, 1.29, 22.746], [3.728, 2.957, 14.256], [7.718, 2.57, 20.249], [5.644, 6.604, 18.101], [4.544, 5.242, 20.85], [4.52, 9.298, 24.504], [4.523, 6.857, 24.57], [2.451, 7.552, 18.428], [6.27, 9.261, 22.551], [4.521, 4.044, 24.516], [9.773, 6.536, 22.745], [4.52, 1.602, 24.561], [9.773, 9.264, 22.549], [6.273, 8.008, 24.137], [10.3, 1.1, 15.892], [4.919, 10.305, 20.78], [2.772, 9.259, 22.55], [7.202, 7.848, 18.04], [9.44, 3.59, 20.556], [2.422, 4.847, 18.467], [9.686, 4.332, 18.806], [1.021, 5.418, 23.045], [9.773, 8.006, 24.132], [1.023, 4.044, 24.517], [1.022, 1.602, 24.563], [1.016, 2.293, 17.846], [2.772, 8.007, 24.137], [2.772, 1.285, 22.745], [8.722, 1.862, 17.111], [3.839, 6.309, 17.656], [9.772, 2.752, 24.144], [6.272, 2.751, 24.143], [8.165, 9.694, 18.033], [0.613, 6.457, 14.946], [8.021, 4.044, 24.519], [1.109, 5.436, 20.85], [2.771, 4.008, 22.561], [3.834, 2.37, 17.583], [0.297, 4.777, 16.471], [4.521, 0.169, 23.031], [1.018, 6.857, 24.567], [6.272, 1.285, 22.748], [4.893, 8.722, 14.996], [2.73, 4.273, 20.473], [8.022, 1.602, 24.565], [4.172, 0.863, 19.096], [2.206, 0.663, 19.632], [3.296, 9.918, 15.102], [8.588, 6.484, 17.687], [1.021, 9.297, 24.503], [2.068, 3.595, 16.694], [8.022, 0.172, 23.031], [0.731, 10.191, 16.735], [7.67, 10.387, 20.883], [6.103, 3.932, 20.346], [2.772, 2.751, 24.141], [3.505, 0.118, 10.566], [5.61, 3.628, 11.058], [0.744, 7.4, 16.619], [10.014, 1.301, 19.76], [3.81, 9.938, 17.769], [8.489, 4.313, 17.003], [6.054, 10.47, 14.306], [9.744, 2.003, 12.229], [7.655, 1.474, 12.912], [5.761, 2.793, 13.239], [6.835, 0.48, 16.489], [6.306, 8.731, 16.377], [1.17, 2.913, 20.45], [7.453, 2.536, 9.686], [3.656, 7.496, 16.044], [0.207, 0.992, 13.744], [2.501, 0.956, 13.821], [0.981, 8.337, 14.196], [1.048, 4.977, 10.987], [0.444, 6.174, 18.466], [6.19, 0.979, 18.531]]}, "structure_after_r2SCAN": {"cell_angstrom": [10.5, 10.5, 30.0], "elements": "O O Si O Si O O O O O Si Si O O O O O O O Si O O Si O O O O O Si O O O O Si O Si O Si O O Si O O O Si O O O Si O Si Si Si Si Si O O O O O O O O O Si Si Si Si O Si O Si Hf O O O Hf Hf O O O O O O Hf Hf O O O O O O O O O O O O O O O Hf Hf O O Hf Hf O O Hf Hf O O O Hf O O Hf Hf Hf O Hf O O O O O Hf O O Hf Hf O Hf O O O O Hf Hf O O Hf Hf Gd O O O O Gd O Gd O Th Gd O O O O O Gd O Th Gd O", "tags": "000100110111100000111011001101010000010101100100101111111100111110000000112212212121222121111221222222112111122221221122112121122211211112121112111111111111111111111", "positions_angstrom": [[3.497, 2.172, 6.528], [4.709, 10.22, 8.855], [0.591, 2.062, 8.89], [7.552, 4.132, 14.467], [2.102, 1.363, 6.538], [1.678, 7.81, 5.43], [4.305, 5.143, 13.052], [9.224, 4.243, 12.394], [9.574, 1.588, 8.546], [8.767, 0.379, 10.696], [9.227, 7.241, 9.51], [8.233, 5.131, 13.374], [6.872, 5.752, 12.579], [1.025, 2.388, 5.873], [9.637, 4.157, 6.621], [4.038, 8.484, 6.082], [7.383, 0.137, 8.497], [5.687, 0.768, 6.688], [4.867, 6.836, 11.018], [5.347, 6.34, 12.504], [10.196, 8.943, 11.793], [10.448, 8.305, 9.163], [6.053, 3.415, 9.558], [7.733, 9.412, 12.589], [1.365, 6.654, 7.811], [8.922, 6.267, 8.242], [2.151, 9.702, 12.072], [2.466, 7.908, 10.007], [2.509, 8.99, 6.188], [9.139, 6.244, 14.14], [2.26, 10.498, 5.663], [4.082, 1.367, 12.163], [4.19, 7.248, 8.459], [8.236, 1.189, 9.365], [9.948, 6.637, 5.896], [6.011, 10.142, 7.83], [7.526, 5.428, 6.201], [3.7, 6.757, 9.906], [5.747, 3.474, 6.603], [6.319, 8.456, 19.808], [4.978, 2.168, 7.143], [9.67, 6.192, 10.603], [0.812, 2.172, 10.476], [4.911, 2.234, 8.786], [9.001, 5.64, 6.75], [8.363, 0.236, 14.963], [5.216, 6.1, 6.563], [1.629, 1.094, 8.087], [2.91, 4.45, 13.664], [0.963, 3.523, 8.25], [7.444, 0.116, 13.638], [8.725, 9.307, 11.32], [6.08, 9.707, 20.724], [4.908, 3.474, 16.938], [0.812, 1.928, 19.232], [2.956, 5.349, 9.947], [5.158, 7.609, 13.452], [1.873, 3.897, 12.55], [6.573, 4.87, 8.656], [2.074, 9.091, 7.741], [1.406, 6.888, 12.134], [3.988, 4.749, 16.419], [8.154, 8.291, 10.176], [5.709, 2.665, 15.759], [1.117, 8.48, 12.503], [6.244, 4.941, 7.049], [4.938, 7.596, 7.091], [1.471, 7.997, 8.736], [6.199, 8.6, 7.363], [1.042, 6.544, 6.212], [1.518, 5.007, 5.928], [0.704, 3.779, 6.648], [7.936, 1.099, 19.019], [2.072, 5.309, 14.742], [6.043, 6.792, 22.588], [9.543, 4.27, 22.398], [2.182, 9.141, 16.828], [7.792, 5.677, 22.88], [7.788, 9.556, 24.334], [6.006, 4.04, 18.043], [6.043, 4.268, 22.396], [7.723, 5.216, 20.752], [2.542, 6.792, 22.59], [1.187, 2.459, 15.275], [4.292, 5.678, 22.88], [0.791, 0.43, 22.866], [7.796, 7.117, 24.4], [4.172, 3.005, 20.059], [9.542, 1.549, 22.58], [3.544, 3.076, 14.26], [7.479, 2.797, 20.13], [5.499, 6.73, 18.014], [4.323, 5.477, 20.685], [4.29, 9.557, 24.338], [4.292, 7.117, 24.403], [2.359, 7.768, 18.365], [6.039, 9.52, 22.385], [4.29, 4.303, 24.349], [9.542, 6.795, 22.578], [4.29, 1.862, 24.395], [9.542, 9.523, 22.383], [6.043, 8.267, 23.971], [10.106, 1.255, 15.836], [4.688, 10.559, 20.635], [2.542, 9.518, 22.384], [7.008, 8.023, 17.946], [9.222, 3.772, 20.433], [2.237, 5.035, 18.337], [9.486, 4.51, 18.701], [0.791, 5.678, 22.879], [9.542, 8.265, 23.965], [0.793, 4.304, 24.351], [0.792, 1.861, 24.397], [0.794, 2.498, 17.712], [2.542, 8.266, 23.971], [2.541, 1.544, 22.579], [8.51, 2.002, 17.034], [3.679, 6.482, 17.598], [9.542, 3.011, 23.978], [6.042, 3.01, 23.977], [7.886, 9.901, 17.962], [0.438, 6.588, 14.961], [7.791, 4.303, 24.353], [0.909, 5.666, 20.695], [2.54, 4.268, 22.395], [3.618, 2.563, 17.437], [0.131, 4.982, 16.394], [4.29, 0.428, 22.864], [0.787, 7.116, 24.4], [6.042, 1.545, 22.582], [4.724, 8.826, 14.902], [2.541, 4.478, 20.338], [7.792, 1.861, 24.399], [3.95, 1.095, 18.975], [1.974, 0.867, 19.472], [3.162, 10.054, 15.03], [8.42, 6.703, 17.592], [0.79, 9.556, 24.337], [1.872, 3.776, 16.579], [7.792, 0.431, 22.865], [0.617, 10.378, 16.614], [7.444, 10.627, 20.734], [5.909, 4.193, 20.204], [2.542, 3.01, 23.974], [3.381, 0.286, 10.474], [5.598, 3.66, 11.047], [0.618, 7.6, 16.574], [9.776, 1.575, 19.643], [3.688, 10.156, 17.653], [8.278, 4.517, 16.886], [5.892, 10.565, 14.178], [9.637, 2.108, 12.18], [7.525, 1.544, 12.822], [5.608, 2.834, 13.256], [6.587, 0.602, 16.412], [6.124, 8.832, 16.27], [0.975, 3.135, 20.319], [7.46, 2.549, 9.669], [3.5, 7.652, 15.986], [0.016, 1.039, 13.708], [2.316, 1.084, 13.768], [0.941, 8.369, 14.101], [0.969, 5.048, 10.933], [0.255, 6.387, 18.454], [5.959, 1.243, 18.434]]}, "run_times": ["melt and quench of 2 cells with the learned potential PET-MAD, 64 runs (165 atoms): 2,091 to 6,829 s each on 4 vCPUs (AMD EPYC, Intel Xeon).", "r²SCAN relaxation in VASP, 128 runs (165 atoms): 1,042 to 4,880 s each on 16 vCPUs (AMD EPYC, Intel Xeon).", "HSE06 single point in VASP, 4 runs (165 atoms): 1,781 to 2,546 s each on 16 vCPUs (AMD EPYC)."]}